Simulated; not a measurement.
{"material": "amorphous Si₇₂Al₂₂Ca₆ oxynitride with 70% N", "family": "silicate glasses and oxynitrides", "design": {"base": "Si", "second": "Al", "second_percent": 22, "third": "Ca", "third_percent": 6, "fourth": null, "fourth_percent": 0, "nitrogen": 70}, "nominal_atomic_percent": {"Al": 9.34, "Ca": 2.55, "N": 40.28, "O": 17.26, "Si": 30.57}, "method": "The learned potential PET-MAD-S 1.6 cooled 6 melts of about 99 atoms (starting temperature 3900 to 4400 K) at 85 to 96 K/ps, with its pressure corrected to DFT's, to 45% of their starting temperature, and then to 300 K in a few ps. r²SCAN+rVV10 then relaxed each glass's atoms and volume at 0 K. Springs kept the hot anions from pairing. So fast a quench leaves more disorder than a real glass has, and the composition may really crystallise or unmix. VASP then calculated the cells in r²SCAN+rVV10 at one k-point, without spin. A cell counts as relaxed if no force is over 0.15 eV/Å. A learned potential proposes how the ions follow a strain or a field, and directions in which it slides are pinned. That can leave one cell's modulus a fifth too high. The moduli are Voigt's averages, an upper bound. Neighbours are counted within 1.32 times the cation's usual distance to its three nearest anions, and their means are over the cations. The mean bond length averages each kind of bond's median. The formation energy is from the elements' crystals and molecules, whose runs had their own cutoff and k-meshes, with no correction. The electrons' responses are plain r²SCAN's. The spectrum is of independent electrons on a finer mesh, with the empty bands raised by HSE06's shift. Tauc's line is fitted where α is 30,000 to 200,000 per cm, and no gap is given where it ends well below the cells' lowest transitions. The index is at 633 nm, from ε∞ in a finite field, with that spectrum's dispersion.", "check_against_measurements": {"summary": "Against measurements on dense films and bulk glasses of oxides and oxynitrides, this method's mean error, and its root-mean-square error in a change, were: density 1% low and 5% (45 cases); Young's modulus 18% low and 21% (29 cases); index 1% high and 3% (34 cases); dielectric constant κ 3% low and 37% (76 cases); Tauc gap 13% low and 23% (31 cases, and 1 with no value). Over amorphous materials of all sorts, they were 1% high and 2% for 50 bond lengths, and 1% high and 13% for 53 coordination numbers. No formation energy or thermal conductivity was compared.", "properties": {"density": {"bar": "met", "least_change_taken_as_resolved": "12%"}, "Young's modulus": {"bar": "missed, with an error in a change of 21% (23% among films), against a bar of 11% and 64% for predicting no change", "least_change_taken_as_resolved": "26%"}, "refractive index": {"bar": "missed, with an error in a change of 4.1% among films, against a bar of 3.5% and 19% for predicting no change", "least_change_taken_as_resolved": "7%"}, "dielectric constant κ": {"bar": "missed, with an error in a change of 37% (45% among films), against a bar of 15% and 90% for predicting no change", "least_change_taken_as_resolved": "45%"}, "Tauc gap": {"bar": "missed, with an error in a change of 23%, against a bar of 9% and 39% for predicting no change", "least_change_taken_as_resolved": "26%"}, "mean bond length": {"bar": "missed, with an error in a change of 2.7% among films, against a bar of 2% and 22% for predicting no change", "least_change_taken_as_resolved": "4%"}, "mean coordination number": {"bar": "missed, with an error in a change of 13% (15% among films), against a bar of 10% and 69% for predicting no change", "least_change_taken_as_resolved": "17%"}}}, "density_g_per_cm3": {"mean": 2.919, "standard_error": 0.032, "cells": 6}, "youngs_modulus_gpa": {"mean": 184.308, "standard_error": 5.699, "cells": 6}, "refractive_index": {"mean": 1.9, "standard_error": 0.01, "cells": 4}, "static_dielectric_constant": {"mean": 8.253, "standard_error": 0.138, "cells": 4}, "tauc_gap_ev": {"mean": 4.973, "standard_error": 0.068, "cells": 4}, "mean_coordination": {"mean": 4.202, "standard_error": 0.022, "cells": 6}, "mean_bond_length_angstrom": {"mean": 1.824, "standard_error": 0.009, "cells": 6}, "formation_energy_ev_per_atom": {"mean": -1.685, "standard_error": 0.014, "cells": 6}, "reuss_lower_bound_on_youngs_modulus_gpa": 175.669, "neighbours": {"Al": {"N": {"number": 3.036, "median_distance_angstrom": 1.904}, "O": {"number": 1.286, "median_distance_angstrom": 1.845}}, "Ca": {"N": {"number": 3.867, "median_distance_angstrom": 2.583}, "O": {"number": 2.4, "median_distance_angstrom": 2.471}}, "N": {"Al": {"number": 0.708, "median_distance_angstrom": 1.904}, "Ca": {"number": 0.242, "median_distance_angstrom": 2.583}, "Si": {"number": 2.333, "median_distance_angstrom": 1.729}}, "O": {"Al": {"number": 0.699, "median_distance_angstrom": 1.845}, "Ca": {"number": 0.35, "median_distance_angstrom": 2.471}, "Si": {"number": 1.621, "median_distance_angstrom": 1.649}}, "Si": {"N": {"number": 3.077, "median_distance_angstrom": 1.729}, "O": {"number": 0.918, "median_distance_angstrom": 1.649}}}, "spectrum": {"note": "Near and below the gap it includes the defect states that so fast a quench leaves.", "photon_energy_ev": [4.0, 4.5, 5.0, 5.5, 6.0, 6.5, 7.0, 7.5, 8.0], "epsilon_2": [0.014, 0.048, 0.063, 0.19, 0.416, 0.834, 1.382, 2.019, 2.698]}, "notes_on_the_results": {"remarks": ["HSE06's highest filled and lowest empty levels at Γ, which may be a defect's, lie 4.38, 3.12, 4.57, 4.31 eV apart in the cells. It puts the six levels on each side of the gap 0.96 eV further apart, on average, than r²SCAN does.", "Tauc's line is fitted to the cells' mean r²SCAN spectrum of independent electrons, raised by that much, where α is 30,000 to 200,000 cm⁻¹. α first reaches 10,000 cm⁻¹ at 5.15 eV and 100,000 cm⁻¹ at 6.35 eV.", "The cells' own indices are 1.919, 1.876, 1.890, 1.913, and those cells' mean density is 2.938 g/cm³."]}, "run_times": ["melt and quench on the learned potential PET-MAD-S 1.6 (with VASP's single points, to correct its pressure), 6 runs (97 to 101 atoms): 5,475 to 7,598 s each on 4 vCPUs (AMD EPYC).", "r²SCAN+rVV10 relaxation in VASP, 6 runs (97 to 101 atoms): 233 to 473 s each on 16 vCPUs (AMD EPYC).", "r²SCAN response to a field in VASP, 4 runs (97 to 101 atoms): 727 to 1,452 s each on 16 vCPUs (AMD EPYC).", "r²SCAN+rVV10 force constants in VASP, 4 runs (97 to 101 atoms): 351 to 708 s each on 16 vCPUs (AMD EPYC).", "r²SCAN+rVV10 elastic constants in VASP, 6 runs (97 to 101 atoms): 452 to 897 s each on 16 vCPUs (AMD EPYC, Intel Xeon).", "HSE06 levels in VASP, 4 runs (97 to 101 atoms): 86 to 146 s each on 16 vCPUs (AMD EPYC).", "r²SCAN optical spectrum in VASP, 4 runs (97 to 101 atoms): 340 to 694 s each on 16 vCPUs (AMD EPYC)."]}